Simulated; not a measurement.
{"title": "A matched pair for the selective deposition of HfO₂: HfCl₄, with aniline as the inhibitor, on Cu(111) and on Al₂O₃", "precursor": "HfCl₄ [hafnium tetrachloride]", "inhibitor": "aniline", "co-reactant": "H₂O [water]", "series": ["Selective deposition: HfCl₄ [hafnium tetrachloride], after each inhibitor, on two surfaces. The first is bare Cu(111), and the second is amorphous Al₂O₃ with 7.2 OH per nm²", "Selective deposition: HfCl₄ [hafnium tetrachloride], after aniline, on two surfaces. The first is bare Cu(111), and the second is each member in turn"], "method": "Plane-wave PAW DFT, on periodic slabs. Learned potentials quenched any glass and proposed the poses and paths, and r²SCAN+rVV10 refined the lowest, so it gives the structures, bond lengths and charges. The other functionals' energies are single points on those structures, with hybrids only where the slab has a gap. A lower pose or path may exist, and only a few sorts of first reaction were searched. On a layer those were up to three sorts at what is left of the surface, and one attack on the inhibitor.", "known_errors": "Such calculations failed our test of whether they predict a measured selectivity. A kinetic rule, which we fixed beforehand, turned their energies into a call of growth on one surface, on the other, or with no selectivity. It was right for 22 of 50 published cases (44%), where always saying “no selectivity” is right for 25. Of the 25 selective cases it got 6 and had 3 backwards, and it called 9 of the other 25 selective. Where all the functionals agreed it was right for 19 of 38. On 24 further cases it got 11, as does that same guess. This tests the slabs, the energies and that rule together, and says nothing of any one energy's accuracy. The simpler comparisons of rates that are given here weren't tested themselves, and neither they nor the methods' agreement should be read as a forecast of whether or where a film grows. Each surface is one small, ideal patch, which is taken to stay as it is. A rate is that of the most reactive site that was found, however scarce, so a face with few such sites can seem as reactive as one with many. Steps, grain boundaries, dirt, later reactions, the precursor's decomposition in the gas and the growth of nuclei are left out, so a ratio of first steps' rates isn't a film's selectivity. This method's transition states missed our check against measurements: r²SCAN+rVV10 put 18 of 19, mostly of small molecules on silicon and metals, lower against the gas than experiments do, and was off by 0.38 eV on average (76% of their mean size, or 3.7 decades in a rate at 250 °C), and rev-vdW-DF2 by 0.30 eV (59%). A second check judged r²SCAN+rVV10's mean errors by pass marks that we fixed beforehand. Its measurements are mostly of small molecules, and its desorptions mostly of weakly bound ones, near 200 K. The 55 free-energy barriers to desorption from metals were 22% off, mostly too high, which passes, but is no better than guessing one value for all (rev-vdW-DF2 was 30% off, mostly too low, and misses). Without Au and Ag r²SCAN+rVV10's error is 32%, which would miss. The 31 on bare oxides and graphite were 18% off, which passes (rev-vdW-DF2 was 29% off, and misses). The 20 prefactors of desorption were 1.5 decades off, mostly too high, which only just passes, but is no better than guessing one value for all. The 16 free-energy barriers to a first reaction on metals were 26% off, mostly too low, which misses (rev-vdW-DF2 was 26% off, mostly too low, and misses). The 14 free-energy barriers to a layer's decomposition on metals were 51% off, mostly too high, which misses, and is no better than guessing one value for all (rev-vdW-DF2 was 50% off, and misses). The worst was four times too high, in a perfect layer that left its fragments no free site, and 3 more layers gave no value. The 10 chances that a precursor reacts at a collision were 4.2 decades off, too high in 8, which misses, and is no better than guessing one value for all (rev-vdW-DF2 was 4.0 decades off, too high in 8, and misses). About half of those references are our estimates from the dose that saturates a face, whereas the calculation is for its best site. The 12 chances that H₂ or CH₄ reacts at a collision with a metal were 1.6 decades off, too high in 12, which passes (rev-vdW-DF2 was 1.0 decades off, too high in 10, and passes). The 43 full layers' densities were 27% off, which misses. On metals the outcome was right for 42 of 43 molecules that react on heating, and 18 of 27 that leave whole, which misses. Another 5 of its slowest cases hadn't ended. No rate was checked for a precursor of Mo, Ru or Hf, on a native oxide, or for any precursor on a layer. The Al₂O₃ slab isn't in its lowest form. The values here count from the slab as it was prepared, unless they say otherwise.", "definitions": "Energies are electronic ones, in eV, with no zero-point term. A binding energy, a top and a reaction energy count from the surface and the molecule apart, and are negative where they lie lower. A reaction's top is its highest saddle, or what stands in for one, and its products may lie higher still. Its barrier is that top above the whole molecule's bound state, as it's given. No barrier was searched between that state and the gas or a path's start, so the desorption barrier is taken as the binding's size. A reaction's values are those of the site where its path was followed, and its product may lie lower at another. A table of the fastest reaction's rates takes each method's own fastest at each temperature. But on a layer each reaction's way in from the gas was followed too, and gives the top where it's the harder step. A layer's loss counts from the intact layer, with any co-reactant apart. It's that of one of the better-held molecules, so a weaker one may go sooner, and the last ones later. A method that has no value for it is given r²SCAN+rVV10's in the fates. Those and the uptakes are a freshly dosed layer's, before any co-reactant. A star marks what is bound to the surface, and ·H a molecule or ligand that has taken up a hydrogen.", "rates": {"about": "Rates are by transition-state theory, from each named method's energies on r²SCAN+rVV10's structures, with a value for each temperature. The spread is the range of the methods' logarithms. rev-vdW-DF2 and optB88-vdW are close kin, so their agreement shows little. Gases are ideal, with their translation, rigid rotation, symmetry number and spin. Calculated vibrations are r²SCAN+rVV10's harmonic ones, of the whole molecule and of the surface's light atoms that it engages. A small imaginary one counts as real, and any under 50 cm⁻¹ is raised to that. Vibrations from the clean face are r²SCAN+rVV10's harmonic ones for the same sort of state without the inhibitor, so they leave out any entropy that crowding takes. Estimated vibrations come from a rule of ours, which turns a gas's rigid motions into soft vibrations and is fitted to calculated ones, so their prefactors are only typical ones. On 919 calculated states, most of them outside that fit, it misses the free energy's thermal part by 12% on average (about 13-fold in a rate at 280 °C), and by far more with bulky ligands, so it's shifted to match a like calculated state where there is one. Every site is taken to cover 0.2 nm², to match the calculated one, to ignore its neighbours and to trap each molecule that strikes it while it's empty. Desorption follows from that by detailed balance. “At once” marks a constant over kT/h, about 10¹³ s⁻¹, where this theory fails and no spread is given. A reaction's rate is how fast an unreacted site is converted for good, if that were its only reaction. A product can fall back until its by-product leaves, or until a further step uses it up, which is assumed to take a second. Only the time that a site spends unreacted is counted, so a rate can exceed that step's. A layer's group that leaves as a molecule counts as lost only once it's in the gas. An H atom that splits off an arriving molecule on a metal is assumed not to return. The rate includes the wait for a molecule, so it can't exceed the collisions, and methods that all reach that limit may still differ on the barrier. Tunnelling, other conformers and a weakly bound molecule's free gliding are left out, so the spread isn't the whole error. These are single steps on an ideal face, and not rates of growth.", "celsius": [150, 250, 350], "pressures_Pa": {"precursor": 10, "inhibitor": 100, "co-reactant": 100}}, "surfaces": {"Cu(111)": {"is": "bare Cu(111)", "work_function_eV": {"r²SCAN+rVV10": 4.93}}, "Al₂O₃": {"is": "amorphous Al₂O₃ with 7.2 OH per nm²", "note": "This is one patch of 1.1 nm² of one glass, whose sites differ from each other and from other patches'.", "slab's_band_edges_from_the_vacuum_eV": {"r²SCAN+rVV10": {"highest_filled": -6.72, "lowest_empty": -2.14}, "HSE06-D3(BJ)": {"highest_filled": -7.6, "lowest_empty": -1.92}}}}, "precursor_on_the_clean_surfaces": {"Cu(111)": {"cell": "0.88 nm², 64 atoms before the gas, 4×4 k-points and 510 eV", "whole_molecule": {"held_by": "4 bonds between its Hf and the face's Cu and 3 bonds between its Cl and the face's Cu", "shortest_distances_Å": {"its Hf to the face's Cu": 2.51, "its Cl to the face's Cu": 2.43}, "its_most_stretched_bond": "Hf–Cl, by 8%", "bader_charge_of_the_bound_molecule_e": -0.3, "binding_energy_eV": {"r²SCAN+rVV10": -1.24, "rev-vdW-DF2": -0.72, "optB88-vdW": -0.78, "spread": "0.52 eV (42%)"}, "vibrations": "calculated", "desorption": {"log10_prefactor_per_second_at_250_C": 16.5, "log10_rate_constant_per_second": {"r²SCAN+rVV10": [3.0, 5.6, 7.4], "rev-vdW-DF2": [9.2, 10.6, 11.6], "optB88-vdW": [8.5, 10.1, 11.1], "spread": [6.2, 5.0, 4.2]}}}, "fastest_reaction_by_r²SCAN+rVV10_at_250_C": {"equation": "HfCl₄ → HfCl₃* + Cl*", "doubts": ["Some of these results are doubtful; see the notes after them."], "sort": "scission of its Hf–Cl bond", "lengths_at_its_top_Å": {"Hf–Cl, parting": 2.95}, "bader_charge_of_the_gas's_atoms_at_its_end_e": -0.21, "reaction_energy_eV": {"r²SCAN+rVV10": -1.19, "rev-vdW-DF2": -0.71, "optB88-vdW": -0.77, "spread": "0.48 eV (40%)"}, "vibrations": "calculated", "log10_prefactor_per_second_at_250_C": 12.8, "notes_on_the_results": {"doubts": ["By r²SCAN+rVV10 at 250 °C its product mostly falls back, so its rate rests on the assumed further step, and would be higher if that is quicker, as when its parts move apart on the metal or one of them desorbs."]}}}, "Al₂O₃": {"doubts": ["Some of these results are doubtful; see the notes after them."], "whole_molecule": {"held_by": "3 bonds between its Hf and the face's O, 1 bond between its Cl and the face's Al and 2 hydrogen bonds between its Cl and the face's H", "shortest_distances_Å": {"its Hf to the face's O": 2.19, "its Cl to the face's Al": 2.37, "its Cl to the face's H": 2.22}, "its_most_stretched_bond": "Hf–Cl, by 13%", "bader_charge_of_the_bound_molecule_e": -0.18, "binding_energy_eV": {"r²SCAN+rVV10": -2.61, "rev-vdW-DF2": -2.15, "optB88-vdW": -2.37, "HSE06-D3(BJ)": -2.77, "ωB97M-V": -2.84, "spread": "0.69 eV (26%)"}, "vibrations": "calculated", "desorption": {"log10_prefactor_per_second_at_250_C": 18.3, "log10_rate_constant_per_second": {"r²SCAN+rVV10": [-11.1, -5.4], "rev-vdW-DF2": [-5.6, -1.0, 2.0], "optB88-vdW": [-8.2, -3.1, 0.3], "HSE06-D3(BJ)": [-12.9, -6.9, -2.9], "ωB97M-V": [-13.8, -7.7, -3.5]}}}, "fastest_reaction_by_r²SCAN+rVV10_at_250_C": {"equation": "O–H* + HfCl₄ → O–HfCl₃* + HCl", "doubts": ["Some of these results are doubtful; see the notes after them."], "sort": "exchange of its Cl with the face's O–H", "lengths_at_its_top_Å": {"O–H, parting": 3.24, "H–Cl, forming": 1.29, "Hf–O, forming": 2.02}, "reaction_energy_with_the_by_product_in_the_gas_eV": {"r²SCAN+rVV10": -1.43, "rev-vdW-DF2": -1.12, "optB88-vdW": -1.25, "HSE06-D3(BJ)": -1.62, "ωB97M-V": -1.66, "spread": "0.54 eV (38%)"}, "desorption_barrier_of_the_by_product_eV": {"r²SCAN+rVV10": 0.29, "rev-vdW-DF2": 0.22, "optB88-vdW": 0.28, "HSE06-D3(BJ)": 0.29, "ωB97M-V": 0.26, "spread": "0.07 eV (24%)"}, "vibrations": "calculated", "log10_prefactor_per_second_at_250_C": 14.3, "notes_on_the_results": {"doubts": ["Its saddle is very loose, or another motion's."]}}, "other_reactions": [{"equation": "HfCl₄ → HfCl₃* + Cl*", "doubts": ["Some of these results are doubtful; see the notes after them."], "r²SCAN+rVV10": {"reaction_energy_eV": -2.44}, "notes_on_the_results": {"doubts": ["At 250 °C its product mostly falls back.", "Its product is only a shoulder just past the saddle, and no settled form of it was found."]}}], "notes_on_the_results": {"doubts": ["One of the face's protons moved to, or well towards, another atom under the bound molecule. The binding includes that, and no barrier to it was searched for."]}}}, "inhibitor_on_the_clean_surfaces": {"Cu(111)": {"cell": "0.88 nm², 64 atoms before the gas, 4×4 k-points and 510 eV", "whole_molecule": {"held_by": "1 bond between its N and the face's Cu", "shortest_distances_Å": {"its N to the face's Cu": 2.21}, "bader_charge_of_the_bound_molecule_e": 0.06, "binding_energy_eV": {"r²SCAN+rVV10": -1.18, "rev-vdW-DF2": -0.86, "optB88-vdW": -0.96, "spread": "0.32 eV (27%)"}, "vibrations": "calculated", "desorption": {"log10_prefactor_per_second_at_250_C": 17.2, "log10_rate_constant_per_second": {"r²SCAN+rVV10": [4.3, 6.8, 8.4], "rev-vdW-DF2": [8.1, 9.8, 11.0], "optB88-vdW": [6.9, 8.9, 10.2], "spread": [3.8, 3.0, 2.6]}}}, "fastest_reaction_by_r²SCAN+rVV10_at_250_C": {"equation": "aniline → NHPh* + H*, by N–H scission", "doubts": ["Some of these results are doubtful; see the notes after them."], "sort": "scission of its N–H bond", "lengths_at_its_top_Å": {"N–H, parting": 1.62}, "bader_charge_of_the_gas's_atoms_at_its_end_e": -0.78, "reaction_energy_eV": {"r²SCAN+rVV10": -0.78, "rev-vdW-DF2": -0.26, "optB88-vdW": -0.29, "spread": "0.52 eV (67%)"}, "vibrations": "calculated", "log10_prefactor_per_second_at_250_C": 12.5, "notes_on_the_results": {"doubts": ["By r²SCAN+rVV10 at 250 °C its H could return within a second, so its rate holds only if that H is carried off.", "Its reaction energy is that of a lower form of the product, to which no way was calculated."]}}, "other_reactions": [{"equation": "aniline → C₆H₆N* + H*, by C–H scission", "r²SCAN+rVV10": {"reaction_energy_eV": -0.48}}]}, "Al₂O₃": {"whole_molecule": {"held_by": "1 bond between its N and the face's Al", "shortest_distances_Å": {"its N to the face's Al": 2.1}, "its_most_stretched_bond": "N–C, by 3%", "bader_charge_of_the_bound_molecule_e": 0.04, "binding_energy_eV": {"r²SCAN+rVV10": -1.44, "rev-vdW-DF2": -1.32, "optB88-vdW": -1.52, "HSE06-D3(BJ)": -1.51, "ωB97M-V": -1.55, "spread": "0.23 eV (16%)"}, "vibrations": "calculated", "desorption": {"log10_prefactor_per_second_at_250_C": 18.0, "log10_rate_constant_per_second": {"r²SCAN+rVV10": [2.4, 5.4, 7.4], "rev-vdW-DF2": [3.9, 6.6, 8.4], "optB88-vdW": [1.5, 4.7, 6.8], "HSE06-D3(BJ)": [1.7, 4.8, 6.9], "ωB97M-V": [4.5, 6.6]}}}, "fastest_reaction_by_r²SCAN+rVV10_at_250_C": {"equation": "OH* + aniline → NHPh* + H₂O", "sort": "condensation of its N–H with the face's O–H group", "lengths_at_its_top_Å": {"N–H, parting": 1.31, "H–O, forming": 1.21, "Al–N, forming": 1.96}, "reaction_energy_with_the_by_product_in_the_gas_eV": {"r²SCAN+rVV10": 0.28, "rev-vdW-DF2": 0.31, "optB88-vdW": 0.21, "HSE06-D3(BJ)": 0.16, "ωB97M-V": 0.24, "spread": "0.15 eV (54%)"}, "the_same_with_the_product_settled_to_a_lower_form_which_the_rates_do_not_use_eV": {"r²SCAN+rVV10": 0.14, "rev-vdW-DF2": 0.18, "optB88-vdW": 0.05, "HSE06-D3(BJ)": -0.06, "ωB97M-V": 0.05, "spread": "0.24 eV (171%)"}, "desorption_barrier_of_the_by_product_eV": {"r²SCAN+rVV10": 0.61, "rev-vdW-DF2": 0.57, "optB88-vdW": 0.6, "HSE06-D3(BJ)": 0.6, "ωB97M-V": 0.57, "spread": "0.04 eV (7%)"}, "vibrations": "calculated", "log10_prefactor_per_second_at_250_C": 12.6}, "other_reactions": [{"equation": "aniline → NHPh* + H*, by N–H scission", "r²SCAN+rVV10": {"reaction_energy_eV": -0.71}, "notes_on_the_results": {"doubts": ["At 250 °C its product mostly falls back."]}}]}}, "inhibitor_layers": {"Cu(111)": {"form": "a layer of C₆H₆N from aniline, held by N–Cu bonds (aniline → C₆H₆N* + ½ H₂)", "height_Å": 6.4, "bonds_to_the_face": {"N–Cu": {"for_each_molecule": 2.0, "mean_Å": 2.04}}, "share_of_the_face_hidden_from_above": 1.0, "widest_opening_from_above_Å": 0.1, "widest_opening_with_one_missing_Å": 1.8, "energy_of_adding_the_first_eV": {"r²SCAN+rVV10": -0.46, "rev-vdW-DF2": -0.1, "optB88-vdW": -0.18, "spread": "0.36 eV (78%)"}, "loss_by_H₂O": {"equation": "C₆H₆N* + H₂O → aniline + OH*", "doubts": ["Some of these results are doubtful; see the notes after them."], "reaction_energy_with_the_by_product_in_the_gas_eV": {"r²SCAN+rVV10": 0.24, "rev-vdW-DF2": 0.18, "optB88-vdW": 0.34, "spread": "0.16 eV (67%)"}, "the_same_with_the_product_settled_to_a_lower_form_which_the_rates_do_not_use_eV": {"r²SCAN+rVV10": 0.1, "rev-vdW-DF2": 0.03, "optB88-vdW": 0.17, "spread": "0.14 eV (140%)"}, "vibrations": "calculated", "log10_rate_per_molecule_per_second": {"r²SCAN+rVV10": [0.7, 0.9, 1.0], "rev-vdW-DF2": [-0.9, -0.4, 0.0], "optB88-vdW": [-0.5, 0.0, 0.3], "spread": [1.3, 1.0]}, "notes_on_the_results": {"doubts": ["The layer is crowded, in that its weakest molecule gains 0.6 eV less than a lone one in r²SCAN+rVV10. Any one molecule's loss can relieve that, so a fast loss may only thin the layer."]}}, "notes_on_the_results": {"doubts": ["At 200 °C, with the inhibitor at 100 Pa and what it gives off at 0.1 Pa, this layer's free energy is about 1.2 eV a cell above that of the clean face, by r²SCAN+rVV10 and a lone molecule's thermal terms. So it would fill only with more of the inhibitor, or less of that gas."]}}, "Al₂O₃": {"form": "a layer of C₆H₆N from aniline, held by N–Al bonds, in place of some of the face's OH (aniline + OH* → C₆H₆N* + H₂O)", "molecules_in_the_cell": 5, "molecules_per_nm2": 4.5, "height_Å": 4.5, "bonds_to_the_face": {"N–Al": {"for_each_molecule": 1.4, "mean_Å": 1.93}}, "hydrogen_bonds": {"the face's O–H to its N": {"for_each_molecule": 0.4, "mean_Å": 2.1}}, "widest_opening_from_above_Å": 1.5, "widest_opening_with_one_missing_Å": 2.7, "face's_protons_left_in_the_cell": {"O–H": 3}, "energy_of_adding_the_first_eV": {"r²SCAN+rVV10": 0.14, "rev-vdW-DF2": 0.19, "optB88-vdW": 0.05, "HSE06-D3(BJ)": -0.06, "ωB97M-V": 0.06, "spread": "0.25 eV (179%)"}, "loss_by_heat": {"equation": "C₆H₆N* + H* → aniline", "doubts": ["Some of these results are doubtful; see the notes after them."], "note": "In r²SCAN+rVV10 its top is crossed far faster than this, and the rate is set by the escape of what leaves.", "reaction_energy_with_the_by_product_adsorbed_eV": {"r²SCAN+rVV10": -0.53, "rev-vdW-DF2": -0.49, "optB88-vdW": -0.52, "HSE06-D3(BJ)": -0.57, "ωB97M-V": -0.64, "spread": "0.15 eV (28%)"}, "reaction_energy_with_the_by_product_in_the_gas_eV": {"r²SCAN+rVV10": 1.11, "rev-vdW-DF2": 1.03, "optB88-vdW": 1.32, "HSE06-D3(BJ)": 1.11, "ωB97M-V": 1.23, "spread": "0.29 eV (26%)"}, "vibrations": "calculated", "log10_rate_per_molecule_per_second": {"r²SCAN+rVV10": [0.8, 4.2, 6.6], "rev-vdW-DF2": [2.2, 5.4], "optB88-vdW": [-1.5, 2.4, 5.0], "HSE06-D3(BJ)": [0.4, 3.9, 6.3], "ωB97M-V": [-1.8, 2.1, 4.8]}, "notes_on_the_results": {"doubts": ["The layer is crowded, in that its weakest molecule gains 0.3 eV less than a lone one in r²SCAN+rVV10. Any one molecule's loss can relieve that, so a fast loss may only thin the layer."]}}, "loss_by_H₂O": {"equation": "C₆H₆N* + H₂O → aniline + OH*", "doubts": ["Some of these results are doubtful; see the notes after them."], "reaction_energy_with_the_by_product_in_the_gas_eV": {"r²SCAN+rVV10": -0.2, "rev-vdW-DF2": -0.22, "optB88-vdW": -0.02, "HSE06-D3(BJ)": -0.06, "ωB97M-V": 0.0, "spread": "0.22 eV (110%)"}, "vibrations": "calculated", "log10_rate_per_molecule_per_second": {"r²SCAN+rVV10": [-2.2, -1.3, -0.8], "rev-vdW-DF2": [-2.4, -1.7, -1.1], "optB88-vdW": [-2.3, -1.5, -1.0], "HSE06-D3(BJ)": [-3.9, -2.8, -2.1], "ωB97M-V": [-3.9, -2.8, -2.1], "spread": [1.7, 1.5, 1.3]}, "notes_on_the_results": {"doubts": ["A stretch of its way has no located saddle, and a higher one may lie there.", "The layer is crowded, in that its weakest molecule gains 0.3 eV less than a lone one in r²SCAN+rVV10. Any one molecule's loss can relieve that, so a fast loss may only thin the layer."]}}, "notes_on_the_results": {"doubts": ["At 200 °C, with the inhibitor at 100 Pa and what it gives off at 0.1 Pa, this layer's free energy is about 1.2 eV a cell above that of the clean face, by r²SCAN+rVV10 and a lone molecule's thermal terms. So it would fill only with more of the inhibitor, or less of that gas."]}}}, "precursor_on_a_full_layer": {"Al₂O₃": {"note": "These take the layer as given, though r²SCAN+rVV10 doesn't show it to stay at 150 or 250 or 350 °C.", "not_searched": ["The clean face's reaction HfCl₄ → HfCl₃* + Cl* wasn't searched here."], "whole_molecule": {"held_by": "no bond or hydrogen bond, going by distances", "shortest_distances_Å": {"its Hf to an inhibitor's H": 3.16}, "height_of_its_Hf_above_the_undisturbed_layer's_highest_heavy_atom_Å": 3.1, "bader_charge_of_the_bound_molecule_e": 0.0, "binding_energy_eV": {"r²SCAN+rVV10": -0.33, "rev-vdW-DF2": -0.3, "optB88-vdW": -0.46, "HSE06-D3(BJ)": -0.44, "spread": "0.16 eV (48%)"}, "vibrations": "estimated", "desorption": {"log10_rate_constant_per_second": {"r²SCAN+rVV10": ["at once", "at once", "at once"], "rev-vdW-DF2": ["at once", "at once", "at once"], "optB88-vdW": [12.4, "at once", "at once"], "HSE06-D3(BJ)": [12.5, "at once", "at once"]}}}}}, "precursor_on_a_layer_with_one_molecule_missing": {"Cu(111)": {"note": "These take the layer as given, though r²SCAN+rVV10 doesn't show it to stay at 350 °C.", "cell": "1.48 nm², with 199 atoms in the slab and its layer, 2×2 k-points and a cutoff of 510 eV", "not_searched": ["The products of scission of its Hf–Cl bond didn't keep their bonds as DFT relaxed them."], "whole_molecule": {"held_by": "no bond or hydrogen bond, going by distances", "shortest_distances_Å": {"its Hf to an inhibitor's H": 3.23}, "height_of_its_Hf_above_the_undisturbed_layer's_highest_heavy_atom_Å": 3.1, "bader_charge_of_the_bound_molecule_e": -0.01, "binding_energy_eV": {"r²SCAN+rVV10": -0.38, "rev-vdW-DF2": -0.32, "optB88-vdW": -0.5, "spread": "0.18 eV (47%)"}, "vibrations": "estimated", "desorption": {"log10_rate_constant_per_second": {"r²SCAN+rVV10": ["at once", "at once", "at once"], "rev-vdW-DF2": ["at once", "at once", "at once"], "optB88-vdW": [11.8, 12.8, "at once"]}}}}, "Al₂O₃": {"note": "These take the layer as given, though r²SCAN+rVV10 doesn't show it to stay at 150 or 250 or 350 °C.", "not_searched": ["The clean face's reaction HfCl₄ → HfCl₃* + Cl* wasn't searched here."], "whole_molecule": {"held_by": "bonding of its Cl to the face's Al, bonding of its Hf to an inhibitor's N, bonding of its Hf to the face's O, hydrogen bonding of its Cl to the face's H and hydrogen bonding of its Cl to an inhibitor's H", "shortest_distances_Å": {"its Hf to the face's O": 2.31, "its Hf to an inhibitor's N": 2.37, "its Cl to the face's Al": 2.33}, "height_of_its_Hf_above_the_undisturbed_layer's_highest_heavy_atom_Å": -3.1, "bader_charge_of_the_bound_molecule_e": -0.16, "binding_energy_eV": {"r²SCAN+rVV10": -1.47, "rev-vdW-DF2": -1.1, "optB88-vdW": -1.36, "HSE06-D3(BJ)": -1.72, "ωB97M-V": -1.87, "spread": "0.77 eV (52%)"}, "vibrations": "estimated", "desorption": {"log10_prefactor_per_second_at_250_C": 17.0, "log10_rate_constant_per_second": {"r²SCAN+rVV10": [0.5, 3.7, 5.8], "rev-vdW-DF2": [4.9, 7.2, 8.8], "optB88-vdW": [1.8, 4.7, 6.7], "HSE06-D3(BJ)": [-2.5, 1.3, 3.8], "ωB97M-V": [-4.3, -0.2, 2.5], "spread": [9.2, 7.4, 6.3]}}}, "other_reactions": [{"equation": "[C₆H₅N]H* + HfCl₄ → [C₆H₅N]HfCl₃* + HCl, where the inhibitor's group is in square brackets", "r²SCAN+rVV10": {"reaction_energy_with_the_by_product_in_the_gas_eV": -0.38}}]}}, "run_times": {"about": "Measured hours of all the calculations that this pair draws on, most of which other records share. A card is a GPU.", "programs": ["dft", "dft", "PET-MAD-S 1.6.0", "dft-python", "simple-dftd3 1.7"], "r²SCAN+rVV10": {"core_hours": 904.71}, "rev-vdW-DF2": {"core_hours": 164.99}, "optB88-vdW": {"core_hours": 167.17}, "HSE06-D3(BJ)": {"core_hours": 2.35, "card_hours": 0.2}, "ωB97M-V": {"core_hours": 6.49, "card_hours": 0.33}, "searches, and other runs": {"core_hours": 910.75, "card_hours": 0.28}}}